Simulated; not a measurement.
{"molecule": "Cu(NMe2)", "what": "The cross section and rate for the ionisation of (dimethylamido)copper by electrons, with its polarisability, in the gas", "formula": "C2H6CuN", "ligands": {"NMe2": "dimethylamido"}, "about": "Each species is calculated as one molecule in vacuum, in its lowest form found. Molecules are chosen to fill series, and some have never been made.", "series": ["The ions of M(NMe2), in the gas", "The ions of CuX, in the gas"], "method": {"structure": "The lowest form found of the neutral, a singlet, from starts that the learned potential OrbMol-v2 proposed. It was relaxed in ωB97X-D3(BJ), in PySCF.", "cross_section": "The binary-encounter-Bethe (BEB) model of Kim and Rudd (Phys. Rev. A 50, 3954), a formula with no fitted constant, on the binding and kinetic energies of Hartree–Fock orbitals from PySCF 2.15.1. Those are in def2-TZVP. The level with the largest share (97%) of the orbital that ωB97X-D3(BJ)'s ion lacks is moved to ωB97M-V's vertical ionisation energy, as is any that lies above that, and the others keep Hartree–Fock's energies, which are often too deep. The rates depend strongly on those levels, so they're rougher than the peak. It's the total over all the ions that a collision gives, but leaves out excitation followed by autoionisation. Orbitals of like energies are listed together. Atoms beyond Ne have that basis uncontracted, and SBKJC core potentials, after Huo and Kim (Chem. Phys. Lett. 319, 576). Ionisation from those cores is left out.", "on_G₀W₀'s_levels": "The same sum, on ωB97X-D3(BJ)'s orbitals in that basis, with their binding energies from PySCF's G₀W₀ (density-fitted, by analytic continuation), and with no level moved. Each estimates a band of the photoelectron spectrum, without spin–orbit coupling, though beyond about 20 eV a real band often breaks up into satellites. Levels that DFT puts deeper than 40 eV only keep DFT's energies, and are marked so. A level's make-up is Löwdin's, in the free atoms' orbitals.", "dipole_and_polarisability": "ωB97M-V without its VV10 term, in PySCF, with all electrons in x2c-TZVPPall and diffuse functions. The polarisability is the electronic part alone, from the dipole in small static fields."}, "checks_against_measurements": ["On 1 measured peak cross section of a transition metal's compound, BEB on Hartree–Fock's levels is off by 0.30 Å² (2.0%), but that is too few to judge. BEB on G₀W₀'s levels is off by 9.7%.", "The rates, and the cross sections away from the peak, aren't checked.", "On 23 measured first photoelectron bands of transition metals' compounds (mostly closed shells), G₀W₀ is off by a mean of 0.25 eV (2.6%) and at most 0.7 eV, which passes the limit of 5% that was set beforehand. Their deeper levels aren't checked.", "On 16 measured polarisabilities (of hydrides, halides, three metallocenes and OsO4), ωB97M-V is off by a mean of 0.31 Å³ (3.6%), which passes the limit of 6% that was set beforehand, as do its trends. It had no case like this one, so this counts as unchecked."], "vertical_ionisation_energy_eV": {"ωB97M-V": 6.98, "PBE0-D3(BJ)": 6.92, "r²SCAN-D4": 6.98, "B2GP-PLYP-D3(BJ)": 7.08, "CCSD(T)": 7.08}, "Hartree–Fock_orbitals_[binding_eV,kinetic_eV,electrons]": [[7.6, 49.7, 2, "moved to the ionisation energy"], [9.8, 78.5, 2], [12.6, 60.7, 2], [13.3, 102.4, 2], [13.4, 189.6, 4], [13.7, 186.8, 2], [13.7, 239.9, 4], [15.2, 71.3, 2], [15.7, 39.0, 2], [16.0, 39.9, 2], [21.3, 41.4, 2], [24.6, 36.7, 2], [30.5, 46.3, 2], [92.1, 137.2, 6], [140.8, 72.1, 2], [304.9, 436.0, 4], [421.0, 602.0, 2]], "BEB_cross_section_Å²": {"8 eV": 0.232, "10 eV": 0.704, "12 eV": 1.25, "15 eV": 2.22, "20 eV": 4.3, "30 eV": 7.38, "50 eV": 10.3, "70 eV": 11.2, "100 eV": 11.3, "200 eV": 9.71, "500 eV": 6.26, "1000 eV": 3.97}, "its_peak": {"eV": 87, "Å²": 11.3}, "BEB_rate_coefficient_for_Maxwellian_electrons_m³_per_s": {"kT = 2 eV": {"value": 7.9e-16, "with_the_methods'_highest_and_lowest_ionisation_energies": [7.5e-16, 8.2e-16]}, "kT = 3 eV": {"value": 4e-15, "with_the_methods'_highest_and_lowest_ionisation_energies": [3.8e-15, 4.1e-15]}, "kT = 5 eV": {"value": 1.8e-14, "with_the_methods'_highest_and_lowest_ionisation_energies": [1.8e-14, 1.9e-14]}, "kT = 10 eV": {"value": 8e-14, "with_the_methods'_highest_and_lowest_ionisation_energies": [7.9e-14, 8.1e-14]}}, "on_G₀W₀'s_levels": {"G₀W₀_levels_[binding_eV,kinetic_eV,electrons,make-up]": [[7.1, 59.1, 2, "67% N 2p"], [8.9, 128.8, 2, "39% Cu 3d, 26% N 2p"], [10.3, 254.9, 6, "98% Cu 3d"], [10.5, 234.9, 2, "91% Cu 3d"], [11.3, 138.8, 2, "49% Cu 3d, 21% N 2p"], [12.3, 38.1, 2, "51% C 2p, 33% H 1s"], [13.1, 29.2, 2, "58% C 2p, 38% H 1s"], [14.3, 41.1, 2, "47% C 2p, 28% N 2p"], [14.7, 28.5, 2, "53% C 2p, 26% H 1s"], [15.1, 32.7, 2, "48% C 2p, 23% H 1s"], [19.2, 42.1, 2, "31% H 1s, 24% C 2p"], [22.1, 38.0, 2, "48% C 2s, 33% H 1s"], [26.3, 47.4, 2, "42% N 2s, 28% C 2s"], [78.8, 137.0, 6, "100% Cu 3p", "DFT's"], [122.6, 71.9, 2, "99% Cu 3s", "DFT's"], [279.3, 435.5, 4, "99% C 1s", "DFT's"], [390.8, 601.5, 2, "100% N 1s", "DFT's"]], "BEB_cross_section_Å²": {"8 eV": 0.168, "10 eV": 0.623, "12 eV": 1.28, "15 eV": 2.66, "20 eV": 5.36, "30 eV": 9.14, "50 eV": 12.4, "70 eV": 13.3, "100 eV": 13.2, "200 eV": 11.3, "500 eV": 7.21, "1000 eV": 4.58}, "its_peak": {"eV": 83, "Å²": 13.4}, "BEB_rate_coefficient_for_Maxwellian_electrons_m³_per_s": {"kT = 2 eV": 7.8e-16, "kT = 3 eV": 4.3e-15, "kT = 5 eV": 2.2e-14, "kT = 10 eV": 9.8e-14}, "agreement": "Its first level, at 7.11 eV, is 2% above ωB97M-V's vertical ionisation energy. Its peak is 18% above that on Hartree–Fock's levels, and its rate at kT = 3 eV is 9% above theirs."}, "in_ωB97M-V": {"dipole_moment_D": 2.99, "mean_polarisability_Å³": 10.2}, "atoms_in_ωB97X-D3(BJ)_Å": "Cu 0.000 0.000 0.000; C 1.096 2.579 -0.153; N 0.167 1.653 -0.765; C 0.261 1.714 -2.208; H 0.871 3.608 -0.480; H 1.008 2.558 0.937; H 2.155 2.392 -0.409; H -0.460 1.037 -2.674; H 1.262 1.467 -2.606; H 0.027 2.734 -2.557", "run_times": ["ωB97X-D3(BJ) relaxations of a neutral species, with its vibrations, and its single points in four functionals and with spin–orbit coupling, and its ions at that structure, its Hartree–Fock orbitals and its dipole in small fields, in PySCF (10 atoms): 564 s on 4 vCPUs (AMD EPYC).", "ωB97X-D3(BJ) single points of a neutral and its cation, with the neutral's Hartree–Fock orbitals and G0W0 levels, in PySCF (10 atoms): 92 s on 4 vCPUs (Intel Xeon)."]}